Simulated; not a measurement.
{"formula": "TiV2Te6", "space_group": "P-1", "property": "orbital make-up of the electronic states", "method": {"name": "r²SCAN+rVV10, with Löwdin's projections of the states", "program": "our DFT code", "known_error": "In our tests on 61 crystals, our DFT code and VASP agreed within 0.05 eV on a centre and 1 point on a share nine times in ten, but another choice of orbitals often changes a share by 10 to 60% of itself, and typically moves a centre by 0.1 eV, or by 0.3 for an early metal's d and 0.7 for a metal's p."}, "notes": ["Our DFT code projects the states on free atoms' orbitals, made orthogonal by Löwdin's method, and our own script averages over energy, so counts and shares are approximate.", "A shell's centre is the mean energy of the middle 80% of its filled states, over all its element's atoms, and its marks are the means around their 10% and 90% points. Its count includes its share of the bonds, so a formally empty shell has one too.", "Energies are from the Fermi level, and states are counted down to −17 eV. A shell may have gaps between its marks, so its centre is a mean and needn't be a level. Weight in a distant band can pull a mark far out, and the centre too.", "Densities of states are of both spins, and are converged to about 5%, except beside narrow peaks and in dips. Those at the Fermi level are averaged over about 0.1 eV, so beside a steep edge they take in its tail.", "The rest of the states lies in shells that aren't named, such as most elements' outer s, or in no orbital, as between the atoms. Most metals' empty p shells aren't projected on, so their neighbours' counts and shares take in part of that weight.", "These states are calculated without spin–orbit coupling, which would split Te 5p.", "The remaining notes are on the crystal's structure and ground state.", "r²SCAN+rVV10 can give a metal moments that are too large, or that the real one lacks, and can choose the wrong order."], "values": {"filled_shells": {"Ti 3d": {"electrons_per_atom": 2.8, "centre_eV": -2.24, "lower_mark_eV": -5.8, "upper_mark_eV": -0.8}, "V 3d": {"electrons_per_atom": 3.9, "centre_eV": -1.77, "lower_mark_eV": -4.3, "upper_mark_eV": -0.5}, "Te 5s": {"electrons_per_atom": 1.9, "centre_eV": -11.08, "lower_mark_eV": -12.0, "upper_mark_eV": -8.0}, "Te 5p": {"electrons_per_atom": 4.3, "centre_eV": -2.7, "lower_mark_eV": -4.6, "upper_mark_eV": -1.0}}, "states_at_the_fermi_level_per_eV_per_atom": 0.32, "mean_states_per_eV_per_atom_in_ranges_from_the_fermi_level": {"−1.5 to 0 eV": 0.72, "−0.3 to 0 eV": 0.37, "0 to 0.3 eV": 0.45, "0 to 1.5 eV": 0.68}, "shares_at_the_fermi_level_percent": {"V 3d": 50, "Te 5p": 36, "Ti 3d": 11, "Te 5s": 1, "the rest": 2}, "states_at_the_fermi_level_per_eV_per_atom_of_its_element": {"Ti 3d": 0.31, "V 3d": 0.71, "Te 5s": 0.003, "Te 5p": 0.17}}, "structure": {"cell": {"a": 7.238, "b": 7.385, "c": 9.723, "alpha": 101.13, "beta": 95.23, "gamma": 104.81}, "sites": [["Ti", "2i", 0.0003, 0.2514, 0.0021], ["V", "2i", 0.0026, 0.0719, 0.3459], ["V", "2i", 0.0052, 0.6045, 0.348], ["Te", "2i", 0.2361, 0.374, 0.2569], ["Te", "2i", 0.2455, 0.7088, 0.5888], ["Te", "2i", 0.2467, 0.0416, 0.9121], ["Te", "2i", 0.2473, 0.5378, 0.9112], ["Te", "2i", 0.2517, 0.8762, 0.2513], ["Te", "2i", 0.2605, 0.2106, 0.583]], "relaxed_in": "r²SCAN+rVV10", "starting_structure": "a calculated one from the Alexandria database"}, "ground_state": {"method": "r²SCAN+rVV10", "program": "our DFT code", "energy_above_hull_meV_per_atom": 69, "magnetic_order": "ferromagnetic"}, "notes_on_the_results": {"notes": ["Within 1.5 eV of the Fermi level the density of states, per eV and atom and averaged over about 0.1 eV, is highest (1.15) at the lower end of that range. Within 1.5 eV of the Fermi level it is lowest (0.32) at the Fermi level.", "The remaining notes are on the crystal's structure and ground state.", "The crystal's relaxation began in space group C2/m with 9 atoms in the primitive cell, and didn't keep that symmetry."]}, "run_times": {"this_property": ["Our DFT code, r²SCAN+rVV10 single point with density of states (36 atoms, 60 k-points, 420-point k-mesh for the density of states, spin-polarised): 26 min on 16 vCPUs (AMD EPYC)."]}}